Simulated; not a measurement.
{"formula": "C5H14Cl4N3Sb", "space_group": "P-1", "property": "orbital make-up of the electronic states", "method": {"name": "r²SCAN+rVV10, with Löwdin's projections of the states", "program": "our DFT code", "known_error": "In our tests on 61 crystals, our DFT code and VASP agreed within 0.05 eV on a centre and 1 point on a share nine times in ten, but another choice of orbitals often changes a share by 10 to 60% of itself, and typically moves a centre by 0.1 eV, or by 0.3 for an early metal's d and 0.7 for a metal's p."}, "notes": ["Our DFT code projects the states on free atoms' orbitals, made orthogonal by Löwdin's method, and our own script averages over energy, so counts and shares are approximate.", "A shell's centre is the mean energy of the middle 80% of its filled states, over all its element's atoms, and its marks are the means around their 10% and 90% points. Its count includes its share of the bonds, so a formally empty shell has one too.", "What a shell has below the lowest energy that is counted, as in the 2s bands of N, O and F, is left out, so its count can be short.", "Energies are from the valence-band top, and states are counted down to −12 eV, or −17 for Sb 5s. A shell may have gaps between its marks, so its centre is a mean and needn't be a level. Weight in a distant band can pull a mark far out, and the centre too.", "The shares of the highest filled and the lowest empty state are means over any states that are degenerate with them. Those within 0.3 eV can differ, since a flatter band nearby can outweigh that state.", "The rest of the states lies in shells that aren't named, such as most elements' outer s, or in no orbital, as between the atoms.", "These states are calculated without spin–orbit coupling, which would split Sb 5p.", "The remaining notes are on the crystal's structure and ground state.", "In a crystal of molecules, the gap in r²SCAN+rVV10 was typically 35 to 45% narrower than by G₀W₀ in our tests.", "With spin–orbit coupling a gap in r²SCAN+rVV10 is usually too narrow, so it needn't be nearer the real one than the gap without."], "structure": {"cell": {"a": 7.745, "b": 8.792, "c": 10.295, "alpha": 100.89, "beta": 104.56, "gamma": 104.03}, "sites": [["N", "2i", 0.0299, 0.0819, 0.2673], ["N", "2i", 0.0912, 0.8738, 0.1299], ["N", "2i", 0.1813, 0.1756, 0.8048], ["H", "2i", 0.0302, 0.6432, 0.1688], ["H", "2i", 0.0657, 0.8662, 0.7099], ["H", "2i", 0.0749, 0.6474, 0.0069], ["H", "2i", 0.1639, 0.1538, 0.2966], ["H", "2i", 0.1708, 0.0627, 0.6025], ["H", "2i", 0.2367, 0.9287, 0.9925], ["H", "2i", 0.1915, 0.0974, 0.088], ["H", "2i", 0.2315, 0.3265, 1.0042], ["H", "2i", 0.2602, 0.725, 0.1674], ["H", "2i", 0.3561, 0.2454, 0.6894], ["H", "2i", 0.299, 0.4299, 0.8833], ["H", "2i", 0.3688, 1.0211, 0.1703], ["H", "2i", 0.3677, 0.0632, 0.7361], ["H", "2i", 0.4324, 0.3117, 0.9585], ["Sb", "2i", 0.3123, 0.5916, 0.5634], ["C", "2i", 0.0196, 0.0743, 0.802], ["C", "2i", 0.1134, 0.7121, 0.1166], ["C", "2i", 0.2304, 0.9874, 0.0938], ["C", "2i", 0.2737, 0.1332, 0.7025], ["C", "2i", 0.2908, 0.3196, 0.919], ["Cl", "2i", 0.0481, 0.6908, 0.4507], ["Cl", "2i", 0.3009, 0.7232, 0.7969], ["Cl", "2i", 0.3466, 0.4556, 0.2957], ["Cl", "2i", 0.4817, 0.1628, 0.4482]], "relaxed_in": "r²SCAN+rVV10", "starting_structure": "a measured one from the Crystallography Open Database"}, "values": {"filled_shells": {"N 2p": {"electrons_per_atom": 3.5, "centre_eV": -4.92, "lower_mark_eV": -9.2, "upper_mark_eV": -0.3}, "H 1s": {"electrons_per_atom": 0.6, "centre_eV": -5.34, "lower_mark_eV": -9.4, "upper_mark_eV": -2.6}, "Sb 5s": {"electrons_per_atom": 1.9, "centre_eV": -7.02, "lower_mark_eV": -12.7, "upper_mark_eV": -0.2}, "Sb 5p": {"electrons_per_atom": 1.6, "centre_eV": -3.51, "lower_mark_eV": -4.1, "upper_mark_eV": -1.7}, "C 2p": {"electrons_per_atom": 2.9, "centre_eV": -5.17, "lower_mark_eV": -8.2, "upper_mark_eV": -3.4}, "Cl 3p": {"electrons_per_atom": 5.5, "centre_eV": -1.98, "lower_mark_eV": -3.9, "upper_mark_eV": -0.8}}, "shares_within_0.3_eV_of_the_valence_band_top_percent": {"N 2p": 38, "Cl 3p": 35, "H 1s": 10, "Sb 5s": 8, "C 2p": 4, "Sb 5p": 3, "the rest": 2}, "shares_within_0.3_eV_of_the_conduction_band_bottom_percent": {"Sb 5p": 60, "Cl 3p": 24, "Sb 5s": 2, "H 1s": 1, "C 2p": 1, "the rest": 11}, "shares_of_the_highest_filled_state_percent": {"N 2p": 62, "H 1s": 15, "Cl 3p": 11, "C 2p": 7, "Sb 5s": 2, "Sb 5p": 1, "the rest": 2}, "shares_of_the_lowest_empty_state_percent": {"Sb 5p": 60, "Cl 3p": 23, "H 1s": 2, "Sb 5s": 1, "C 2p": 1, "N 2p": 1, "the rest": 12}}, "ground_state": {"method": "r²SCAN+rVV10", "program": "our DFT code", "energy_above_hull_meV_per_atom": 162, "magnetic_order": "none"}, "run_times": {"this_property": ["Our DFT code, r²SCAN+rVV10 single point with density of states (54 atoms, 36 k-points, 336-point k-mesh for the density of states): 2.6 min on 16 vCPUs (Intel Xeon)."]}}